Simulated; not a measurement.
{"formula": "AgIBr", "space_group": "P-1", "property": "electric field gradients and quadrupole couplings", "method": {"name": "r²SCAN+rVV10", "program": "dft", "known_error": "In our tests on 74 crystals, 83 quadrupole couplings of various elements lay typically 10% from the measured ones, and within 25% four times in five, though small ones can be far off."}, "notes": ["The gradients are for atoms at rest. Vzz is the tensor's principal value of largest size. A coupling is the size of eQVzz/h, for the isotope's tabulated quadrupole moment Q (Stone, IAEA, INDC(NDS)-0833, 2021).", "Spin–orbit coupling is left out, which can move the gradients at and beside I. In our tests it moved some heavy elements' by next to nothing, and Bi's in Bi₂Se₃ by over half."], "caution": "Some of these results are doubtful; see the notes after them.", "structure": {"cell": {"a": 4.177, "b": 5.679, "c": 8.821, "alpha": 113.54, "beta": 99.59, "gamma": 100.65}, "sites": [["Ag", "2i", 0.2438, 0.2283, 0.4092], ["I", "2i", 0.4061, 0.8905, 0.1069], ["Br", "2i", 0.1344, 0.6603, 0.3577]], "relaxed_in": "r²SCAN+rVV10", "starting_structure": "a calculated one from the Open Quantum Materials Database"}, "values": {"sites": {"Ag": {"Vzz_1e21_V_per_m2": 4.04, "asymmetry": 0.58}, "I": {"Vzz_1e21_V_per_m2": 119, "asymmetry": 0.2, "isotope": "127I", "quadrupole_coupling_size_MHz": 1980, "highest_NQR_line_MHz": 589}, "Br": {"Vzz_1e21_V_per_m2": -14.6, "asymmetry": 0.82, "Vzz_axis": "at 78° to its shortest bond (to Ag)", "isotope": "79Br", "quadrupole_coupling_size_MHz": 109, "highest_NQR_line_MHz": 60.5}}}, "ground_state": {"method": "r²SCAN+rVV10", "program": "dft", "energy_above_hull_meV_per_atom": 35, "magnetic_order": "none"}, "notes_on_the_results": {"notes": ["By Löwdin's projections, Br's p orbital along the axis of Vzz holds 1.91 electrons, and the two across it 1.80 each on average. These counts move charge from anions to cations, so they compare only between sites with like neighbours, and to about 0.03 electron. In our tests an imbalance of under 0.2 electron followed the gradient poorly.", "Where the asymmetry is near 1, Vzz's sign and axis say little.", "The remaining notes are on the crystal's structure and ground state.", "The crystal's relaxation moved far from the starting structure.", "The crystal's strongest bonds, judged by their lengths, formed layers before its relaxation, and now form a three-dimensional network.", "At its size, the gap in r²SCAN+rVV10 is typically 20 to 40% too narrow, by our tests, and can be under half the real one."]}, "run_times": {"this_property": ["r²SCAN+rVV10 single point with electric field gradients (6 atoms, 216 k-points): 4 s on 16 vCPUs (AMD EPYC).", "r²SCAN+rVV10 single point (6 atoms, 216 k-points): 12 s on 16 vCPUs (Intel Xeon).", "Together these used 4.3 vCPU-minutes."]}}